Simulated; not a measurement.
{"formula": "Bi2TeI", "space_group": "R-3m", "property": "relaxed structure and formation energy", "method": {"name": "r²SCAN+rVV10", "program": "dft", "known_error": "On layered crystals in our tests, it missed measured formation enthalpies by 0.08 eV per atom and volumes by 1.9% on average. Its competing phases and elements may have used any of our builds. Put on one zero, their energies agreed within 0.13 meV per atom in nine of ten, but about one magnetic run in fifty ended in another state."}, "notes": ["A learned potential took the relaxation's first steps, and DFT finished it. No distortion of lower symmetry was looked for, except any that an order of spins or orbitals brings, so the crystal may be unstable against one.", "The hull is built from a list of measured and predicted phases of these elements, in the same method. Most of those were relaxed by a learned potential and then loosely by DFT, which in a few left the potential's cell as it was.", "Without spin–orbit coupling, which lowers free atoms of Tl, Pb, Bi and Po, the cohesive energy is too high.", "A label such as Bi1 counts that element's sites, in the structure's order.", "The formation energy is relative to rhombohedral Bi, trigonal Te and solid I₂.", "Our list of phases has no other structure of this formula, so none was compared.", "Without spin–orbit coupling, the gap in r²SCAN+rVV10 of a compound of Pb, Bi or Po can be far wider than the real one, as it is in PbTe and Bi₂Te₃.", "With spin–orbit coupling a gap in r²SCAN+rVV10 is usually too narrow, so it needn't be nearer the real one than the gap without."], "caution": "Some of these results are doubtful; see the notes after them.", "values": {"formation_energy_eV_per_atom": -0.288, "energy_above_hull_meV_per_atom": 20, "cohesive_energy_eV_per_atom": 2.55, "band_gap_eV": 0.15, "gap_is_direct": false, "least_direct_gap_eV": 0.17, "density_g_per_cm3": 7.32, "volume_Å3_per_atom": 38.16, "magnetic_order": "none", "formation_energy_with_spin_orbit_eV_per_atom": -0.247, "band_gap_with_spin_orbit_eV": 0.0, "states_at_fermi_level_with_spin_orbit_per_eV_per_atom": 0.1, "dimensions_of_bonding": 2, "is_polar": false, "nearest_neighbours_Å": {"Bi–Bi": 3.03, "Bi–Te": 3.04, "Bi–I": 3.28}, "neighbours": {"Bi1": "3 Te at 3.04 Å and 3 I at 3.28 Å [BiTe₃I₃ octahedron, angles 84 to 92°]", "Bi2": "3 Bi at 3.03 Å [trigonal pyramid]", "Te": "3 Bi at 3.04 Å", "I": "3 Bi at 3.28 Å"}, "lowest_mixture_of_other_formulas": [{"formula": "BiTeI", "space_group": "P3m1", "share_of_atoms": 0.75, "formation_energy_eV_per_atom": -0.41, "structure_is_from": "the Materials Project"}, {"formula": "Bi", "share_of_atoms": 0.25}], "energy_above_that_mixture_meV_per_atom": 20}, "structure": {"cell": {"a": 4.374, "c": 55.272}, "sites": [["Bi", "6c", 0, 0, 0.0585], ["Bi", "6c", 0, 0, 0.1818], ["Te", "6c", 0, 0, 0.3055], ["I", "6c", 0, 0, 0.4296]], "relaxed_in": "r²SCAN+rVV10", "before_relaxation": {"source": "a calculated one from the Materials Project", "space_group": "R-3m", "cell": {"a": 4.437, "c": 57.398}, "sites": [["Bi", "6c", 0, 0, 0.0591], ["Bi", "6c", 0, 0, 0.1808], ["Te", "6c", 0, 0, 0.305], ["I", "6c", 0, 0, 0.4275]]}}, "notes_on_the_results": {"notes": ["The values with spin–orbit coupling rest on a further run, with no atom moved. All the others leave it out. In our tests on four compounds of Pb, formation energies lay 0.12 eV per atom below measured enthalpies on average without the coupling, and 0.03 below with it. The states at the Fermi level that it has with the coupling are averaged over about 0.1 eV. The states at the Fermi level with the coupling are only rough, and may be far too few, since their tetrahedra aren't corrected for the bands' curvature.", "With a gap as narrow as this crystal's, r²SCAN+rVV10 can put the wrong valley lowest, as it does in Ge.", "Through its 3 Te and 3 I, Bi1 shares edges with 6 Bi.", "The strongest bonds, judged by their lengths, form layers, and the shortest contact between those is Bi–I at 3.96 Å.", "No moments survive from a start with parallel spins.", "The band gap is indirect, from a point near k = (0.08, 0.01, 0.65) to the zone-boundary point k = (0, 0, 1.5). At their nearest, the two edges' k-points lie 0.17 Å⁻¹ apart. The least direct gap lies at the zone-boundary point k = (0, 0, 1.5). Here k is in the reciprocal axes of the conventional cell.", "With spin–orbit coupling it has no gap, as the valence and conduction bands touch."]}, "run_times": {"relaxation_and_ground_state": ["r²SCAN+rVV10 single point, 4 runs (8 atoms, 49 k-points): from 7 s (spin-polarised, light settings) to 12 s (spin-polarised) on 4 vCPUs (AMD EPYC), summing to 34 s.", "r²SCAN+rVV10 relaxation, 2 runs (8 atoms): 10 s (100 k-points, 8 steps) and 12 s (169 k-points, 6 steps) on 16 vCPUs (AMD EPYC).", "r²SCAN+rVV10 single point with band energies (8 atoms, 100 k-points, bands at 56 k-points): 8 s on 16 vCPUs (AMD EPYC).", "r²SCAN+rVV10 single point with band energies, 3 runs (8 atoms, 100 k-points): from 9 s (bands at 6 k-points) to 17 s (bands at 25 k-points) on 4 vCPUs (AMD EPYC), summing to 40 s.", "r²SCAN+rVV10+SOC single point with band energies, 2 runs (8 atoms, 49 k-points): 9 s (bands at 10 k-points) and 22 s (with a search for the band edges over many further k-points) on 16 vCPUs (AMD EPYC).", "r²SCAN+rVV10+SOC single point with density of states (8 atoms, 100 k-points, 800-point k-mesh for the density of states): 1.9 min on 16 vCPUs (AMD EPYC).", "Together these used 52 vCPU-minutes."]}}